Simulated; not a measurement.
{"formula": "Co3Sb4O6F6", "space_group": "R3", "property": "magnetic ordering temperature, exchange couplings and magnons", "method": {"name": "r²SCAN linear response, with a classical Monte Carlo", "program": "The DFT code and UppASD 6.0.2", "known_error": "On insulators it came within a fifth of the measured ordering temperature for 10 of 16 in our first test, but within a quarter for only 3 of 11 in a second, where it gave 0.5 to 5 times the measured one."}, "notes": ["The spins are turned slightly, with all the electrons free to relax, and the energy is mapped on E = −Σ J e·e over pairs of unit vectors, so a positive J favours parallel spins.", "The magnons are from linear spin-wave theory without anisotropy.", "The response is on a k-mesh of 32 points, with 392 empty bands and a smearing of 0.05 eV.", "The response leaves out the U with which the crystal was relaxed.", "The Curie–Weiss temperature is much rougher than an ordering temperature, and can have the wrong sign where couplings compete.", "A coupling's neighbours are the number of such pairs that an atom of its first site has, on average.", "With the same couplings, quantum spins S would have mean-field and Curie–Weiss temperatures (S + 1)/S times as large as these classical ones.", "The values leave out spin–orbit coupling.", "The remaining notes are on the crystal's structure and ground state.", "In our tests on oxides, the gap in r²SCAN with a U missed measured ones by 0.5 eV on average, and was about as often too wide as too narrow.", "r²SCAN+U can choose the wrong magnetic order, or give one to a crystal that really has none.", "With a U, an order of the d orbitals can distort a crystal far more than it really does."], "values": {"neel_temperature_K": 99, "mean_field_temperature_K": 160, "curie_weiss_temperature_K": -172, "model_keeps_the_order": true, "magnon_bandwidth_meV": 28, "fastest_magnon_speed_km_per_s": 10, "mean_spins_with_what_they_induce_μB": {"Co": 2.95}, "chief_couplings": [{"pair": "Co–Co", "distance_Å": 4.04, "neighbours": 2, "spins": "opposed", "J_meV": -11.6}, {"pair": "Co–Co", "distance_Å": 4.14, "neighbours": 2, "spins": "opposed", "J_meV": -9.8}, {"pair": "Co–Co", "distance_Å": 5.76, "neighbours": 2, "spins": "parallel", "J_meV": -0.33}, {"pair": "Co–Co", "distance_Å": 5.76, "neighbours": 4, "spins": "parallel", "J_meV": -0.23}, {"pair": "Co–Co", "distance_Å": 5.83, "neighbours": 2, "spins": "parallel", "J_meV": -0.33}]}, "structure": {"cell": {"a": 11.526, "c": 7.124}, "sites": [["Co", "9b", 0.0004, 0.5031, 0], ["Sb", "3a", 0, 0, 0.3226], ["Sb", "9b", 0.0954, 0.2143, 0.8966], ["O", "9b", 0.0667, 0.1656, 0.1687], ["O", "9b", 0.1666, 0.0928, 0.8365], ["F", "9b", 0.0161, 0.2551, 0.5331], ["F", "9b", 0.0935, 0.6853, 0.1307]], "relaxed_in": "r²SCAN+U (U = 2.3 eV on Co)", "starting_structure": "a measured one from the Crystallography Open Database"}, "ground_state": {"method": "r²SCAN+U", "program": "dft", "energy_above_hull_meV_per_atom": 0, "magnetic_order": "antiferromagnetic"}, "notes_on_the_results": {"notes": ["In this calculation it is an insulator.", "All of one atom's couplings add up to: Co +41.3 meV. In such a sum each counts as positive where it favours this order. The model fades them out between 7 and 14 Å, and each sum is of the faded ones, though the chief couplings are given whole. In the model, parallel spins lie 43 meV per spin above this order, with the structure held.", "In the model this order is stable against every small turn, so no spiral, canting or other order lies lower.", "The remaining notes are on the crystal's structure and ground state.", "The crystal's relaxation began in space group I-43m with 19 atoms in the primitive cell, and didn't keep that symmetry."]}, "run_times": {"this_property": ["r²SCAN single point (38 atoms, 32 k-points, spin-polarised, light settings): 36 s on 16 vCPUs (AMD EPYC).", "r²SCAN single point with exchange couplings (38 atoms, 32 k-points, spin-polarised): 5.8 min on 16 vCPUs (AMD EPYC).", "UppASD, classical Heisenberg Monte Carlo temperature scan with the model's ground state and spin waves (6 spins and 390 couplings per cell, supercells of some thousands of spins): 22 s on 16 vCPUs (AMD EPYC).", "Together these used 1.8 vCPU-hours."]}}